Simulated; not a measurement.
{"formula": "PbTi3O7", "space_group": "P2_1/m", "property": "elastic stiffness", "method": {"name": "r²SCAN, from the stresses under strains of about 1% with the atoms relaxed, at 0 K", "program": "dft", "known_error": "In our tests of r²SCAN on semiconductors and insulators without moments, the bulk modulus was typically 6% from the measured one (167 crystals), and the shear modulus 4%, mostly too high (57)."}, "notes": ["The constants are the independent ones, in Voigt's notation, with x along a and y in the plane of a and b.", "The first three moduli are a polycrystal's, as Hill's means of Reuss's and Voigt's bounds, and they give the sound speeds and the Debye temperature. The hydrostatic bulk modulus is a single crystal's, in the limit of zero pressure. The minimum conductivity is Cahill's estimate of what vibrations alone would carry in the same solid fully disordered, at high temperature, and isn't the crystal's.", "An elastically stable crystal can still have unstable vibrations.", "The values leave out spin–orbit coupling.", "The remaining notes are on the crystal's structure and ground state.", "The gap in r²SCAN is typically 20 to 30% too narrow, by our tests."], "structure": {"cell": {"a": 6.607, "b": 3.805, "c": 10.757, "beta": 98.2}, "sites": [["Pb", "2e", 0.0042, 0.25, 0.1503], ["Ti", "2e", 0.2538, 0.25, 0.6553], ["Ti", "2e", 0.5517, 0.25, 0.8986], ["Ti", "2e", 0.6942, 0.25, 0.5653], ["O", "2e", 0.2504, 0.25, 0.8237], ["O", "2e", 0.3556, 0.25, 0.4787], ["O", "2e", 0.4741, 0.25, 0.0732], ["O", "2e", 0.566, 0.25, 0.7143], ["O", "2e", 0.7443, 0.25, 0.383], ["O", "2e", 0.8324, 0.25, 0.9443], ["O", "2e", 0.9553, 0.25, 0.629]], "relaxed_in": "r²SCAN", "starting_structure": "a calculated one from the Materials Project"}, "values": {"bulk_modulus_GPa": 151, "shear_modulus_GPa": 73.3, "young_modulus_GPa": 189, "poisson_ratio": 0.29, "elastically_stable": true, "elastic_constants_GPa": {"C11": 234, "C12": 114, "C13": 81.5, "C22": 316, "C23": 114, "C33": 219, "C44": 69.7, "C55": 69.3, "C66": 85.1, "C15": 2.4, "C25": -19.9, "C35": 10.9, "C46": -18.8}, "density_g_per_cm3": 5.74, "hydrostatic_bulk_modulus_GPa": 147, "bulk_modulus_bounds_GPa": [147, 154], "shear_modulus_bounds_GPa": [71.1, 75.5], "universal_anisotropy_index": 0.36, "bulk_over_shear_modulus": 2.06, "young_moduli_along_x_y_z_GPa": [184, 223, 165], "linear_compressibilities_along_x_y_z_per_TPa": [2.69, 1.09, 3.01], "longitudinal_sound_speed_km_per_s": 6.58, "transverse_sound_speed_km_per_s": 3.57, "mean_sound_speed_km_per_s": 3.99, "debye_temperature_K": 516, "minimum_lattice_thermal_conductivity_W_per_m_K": 1.4}, "measured": ["Measured: density 5790 kg/m³, or 5.79 g/cm³ (monoclinic).", "Measured: density 5790 kg/m³ (monoclinic)."], "ground_state": {"method": "r²SCAN", "program": "dft", "energy_above_hull_meV_per_atom": 0, "magnetic_order": "none"}, "run_times": {"this_property": ["r²SCAN relaxation in a fixed cell for the elastic constants, 9 runs (22 atoms, 80 k-points): from 40 s (10 steps) to 3.7 min (12 steps) on 16 vCPUs, summing to 13 min."]}}